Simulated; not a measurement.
{"formula": "Na2BeB2O5", "space_group": "C2/c", "property": "phonon spectrum", "method": {"name": "harmonic phonons by finite displacements in r²SCAN", "program": "The DFT code for the forces and phonopy 4.13 for the interpolation, with our own scripts for the force constants and sums", "known_error": "In our tests of r²SCAN on insulators without moments, the highest optical frequency at Γ, without any longitudinal shift, was typically 1.3% from the measured one (91 crystals) and the entropy at 298 K 1.2% (62), with nine in ten within about 6 and 4%, but one soft polar mode was 30% too low."}, "notes": ["The force constants are from frozen waves at 6 distinct wavevectors, on a superlattice that is at least 9 Å across.", "The LO–TO splitting is from Born charges and ε∞ found by perturbation theory with r²SCAN.", "The optical frequencies at Γ are without the shift of the longitudinal modes.", "On a superlattice under 10 Å across the displacements may be off by 5% or more, since it has few of the long waves on which they rest.", "The sums over the modes are given whether or not the crystal survives to each temperature, and leave out anharmonicity and thermal expansion.", "An instability between the calculated wavevectors could be missed, as could a weak one to a uniform strain.", "The Debye temperature is that of a Debye spectrum with the same mean frequency, and can lie far from the usual one, which rests on the sound waves.", "The dispersion's lines are in the reciprocal axes of the conventional cell, and run from Γ up to the wave that doubles the primitive cell. A point with * is interpolated, which is least sure for the lowest branches, and can make a real mode imaginary. At ζ = 0 the longitudinal modes have their shift for that direction. On a superlattice under 10 Å across, a low mode with * can be off by half or more, as one was in our test of HfVGe.", "Wavevectors q are in the reciprocal axes of the conventional cell. After ≡ comes the shortest equivalent one.", "The remaining notes are on the crystal's structure and ground state.", "The gap in r²SCAN is typically 20 to 30% too narrow, by our tests."], "values": {"has_imaginary_modes": false, "highest_frequency_cm-1": 1517, "optical_frequencies_at_gamma_cm-1": [97, 101, 130, 140, 141, 165, 167, 172, 172, 182, 188, 189, 189, 204, 212, 227, 227, 238, 250, 258, 265, 352, 353, 366, 376, 401, 404, 474, 478, 498, 498, 570, 570, 681, 688, 691, 693, 730, 735, 736, 749, 765, 769, 808, 846, 887, 892, 1025, 1026, 1187, 1231, 1297, 1305, 1362, 1367, 1382, 1383], "highest_longitudinal_frequency_at_gamma_cm-1": 1517, "frequencies_at_zone_boundary_cm-1": {"q = (0, 0, 1/2)": [56, 56, 62, 62, 103, 103, 156, 156, 158, 158, 174, 174, 188, 188, 191, 191, 199, 199, 234, 234, 242, 242, 287, 287, 351, 351, 372, 372, 402, 402, 476, 476, 498, 498, 570, 570, 686, 686, 692, 692, 733, 733, 747, 747, 767, 767, 846, 846, 890, 890, 1026, 1026, 1233, 1233, 1301, 1301, 1365, 1365, 1383, 1383], "q = (1, 0, 0) ≡ (0, 1, 0)": [70, 109, 122, 130, 131, 132, 151, 162, 164, 166, 190, 200, 204, 210, 215, 216, 219, 223, 234, 247, 263, 278, 295, 299, 339, 346, 359, 371, 446, 455, 467, 472, 528, 531, 605, 606, 646, 660, 695, 707, 719, 722, 738, 744, 758, 770, 776, 790, 928, 946, 1015, 1017, 1195, 1197, 1297, 1305, 1358, 1377, 1463, 1514], "q = (1/2, 1/2, 0)": [72, 86, 110, 117, 118, 135, 141, 156, 161, 170, 173, 183, 190, 197, 205, 215, 215, 218, 226, 242, 255, 256, 265, 266, 316, 323, 402, 404, 413, 417, 470, 476, 519, 522, 578, 580, 678, 685, 699, 701, 722, 723, 745, 764, 766, 777, 808, 808, 901, 906, 1020, 1024, 1218, 1220, 1305, 1318, 1372, 1383, 1421, 1460], "q = (1/2, 1/2, 1/2)": [82, 82, 109, 114, 131, 138, 140, 155, 163, 168, 177, 184, 188, 192, 193, 205, 217, 221, 237, 240, 252, 254, 262, 272, 317, 321, 402, 408, 413, 415, 470, 475, 520, 521, 578, 580, 674, 687, 701, 701, 720, 725, 746, 754, 771, 782, 802, 814, 903, 904, 1021, 1023, 1214, 1221, 1301, 1325, 1370, 1386, 1420, 1459], "q = (1, 0, 1/2) ≡ (0, 1, 1/2)": [97, 97, 124, 124, 136, 136, 158, 158, 166, 166, 186, 186, 205, 205, 218, 218, 225, 225, 238, 238, 273, 273, 296, 296, 343, 343, 366, 366, 450, 450, 470, 470, 529, 529, 606, 606, 652, 652, 700, 700, 721, 721, 742, 742, 765, 765, 783, 783, 936, 936, 1017, 1017, 1196, 1196, 1302, 1302, 1366, 1366, 1489, 1489]}, "dispersion_cm-1": {"(ζ, 0, 0)": {"ζ = 0": [0, 0, 0, 97, 101, 131, 140, 142, 165, 172, 172, 172, 184, 189, 189, 189, 212, 227, 227, 230, 238, 250, 265, 268, 352, 353, 366, 376, 401, 404, 477, 478, 498, 498, 570, 572, 688, 691, 693, 699, 730, 736, 749, 765, 769, 786, 818, 846, 887, 892, 1026, 1028, 1231, 1273, 1297, 1305, 1367, 1382, 1383, 1403], "ζ = 1/2*": [88, 97, 107, 120, 133, 134, 149, 155, 161, 169, 183, 187, 196, 201, 204, 210, 216, 217, 223, 238, 255, 259, 273, 285, 289, 299, 389, 399, 441, 445, 462, 462, 484, 494, 607, 609, 672, 683, 699, 705, 714, 725, 744, 763, 773, 783, 805, 811, 898, 902, 1019, 1023, 1224, 1236, 1307, 1311, 1370, 1378, 1427, 1441], "ζ = 1": [70, 109, 122, 130, 131, 132, 151, 162, 164, 166, 190, 200, 204, 210, 215, 216, 219, 223, 234, 247, 263, 278, 295, 299, 339, 346, 359, 371, 446, 455, 467, 472, 528, 531, 605, 606, 646, 660, 695, 707, 719, 722, 738, 744, 758, 770, 776, 790, 928, 946, 1015, 1017, 1195, 1197, 1297, 1305, 1358, 1377, 1463, 1514]}, "(0, ζ, 0)": {"ζ = 0": [0, 0, 0, 97, 101, 131, 140, 141, 165, 167, 172, 172, 182, 189, 189, 204, 212, 225, 227, 230, 238, 250, 258, 266, 352, 353, 366, 376, 404, 404, 474, 478, 498, 503, 570, 570, 681, 688, 693, 701, 735, 736, 749, 751, 765, 808, 840, 846, 887, 892, 1025, 1026, 1187, 1231, 1297, 1311, 1361, 1367, 1382, 1517], "ζ = 1/2*": [38, 83, 121, 129, 132, 145, 155, 156, 164, 166, 172, 182, 186, 205, 205, 208, 216, 229, 240, 245, 252, 258, 267, 275, 347, 350, 356, 363, 417, 419, 473, 475, 504, 512, 583, 591, 681, 688, 694, 700, 734, 737, 741, 758, 761, 773, 791, 821, 900, 931, 1018, 1023, 1191, 1210, 1297, 1310, 1363, 1373, 1427, 1516], "ζ = 1": [70, 109, 122, 130, 131, 132, 151, 162, 164, 166, 190, 200, 204, 210, 215, 216, 219, 223, 234, 247, 263, 278, 295, 299, 339, 346, 359, 371, 446, 455, 467, 472, 528, 531, 605, 606, 646, 660, 695, 707, 719, 722, 738, 744, 758, 770, 776, 790, 928, 946, 1015, 1017, 1195, 1197, 1297, 1305, 1358, 1377, 1463, 1514]}, "(0, 0, ζ)": {"ζ = 0": [0, 0, 0, 97, 101, 131, 140, 141, 165, 172, 172, 178, 183, 189, 189, 189, 212, 215, 227, 227, 238, 250, 265, 301, 352, 353, 366, 376, 401, 404, 474, 478, 498, 498, 570, 571, 685, 688, 691, 693, 730, 736, 745, 749, 765, 769, 846, 846, 887, 892, 1025, 1026, 1231, 1236, 1297, 1305, 1362, 1367, 1382, 1383], "ζ = 1/4*": [28, 31, 54, 83, 87, 130, 147, 151, 156, 167, 174, 177, 184, 185, 190, 192, 203, 208, 230, 232, 240, 247, 272, 298, 352, 352, 368, 375, 402, 403, 474, 477, 498, 498, 570, 570, 685, 688, 691, 693, 731, 735, 746, 748, 766, 768, 846, 846, 888, 891, 1025, 1026, 1231, 1235, 1298, 1304, 1363, 1367, 1383, 1383], "ζ = 1/2": [56, 56, 62, 62, 103, 103, 156, 156, 158, 158, 174, 174, 188, 188, 191, 191, 199, 199, 234, 234, 242, 242, 287, 287, 351, 351, 372, 372, 402, 402, 476, 476, 498, 498, 570, 570, 686, 686, 692, 692, 733, 733, 747, 747, 767, 767, 846, 846, 890, 890, 1026, 1026, 1233, 1233, 1301, 1301, 1365, 1365, 1383, 1383]}}, "density_of_states": {"bin_width_cm-1": 100, "percent_of_modes": [4, 20, 17, 6, 8, 5, 6, 13, 4, 2, 3, 0, 4, 6, 3, 0]}, "mean_frequency_cm-1": 554, "mean_frequency_by_element_cm-1": {"Na": 194, "Be": 677, "B": 923, "O": 526}, "debye_temperature_of_the_mean_frequency_K": 1062, "widest_gap_cm-1": 158, "branch_groups": [{"branches": 34, "range_cm-1": [0, 531], "kinetic_energy_percent": {"O": 55, "Na": 35}}, {"branches": 2, "range_cm-1": [569, 616], "kinetic_energy_percent": {"O": 57, "Be": 26, "B": 17}}, {"branches": 4, "range_cm-1": [646, 707], "kinetic_energy_percent": {"Be": 39, "O": 39, "B": 22}}, {"branches": 8, "range_cm-1": [713, 847], "kinetic_energy_percent": {"O": 38, "Be": 32, "B": 30}}, {"branches": 2, "range_cm-1": [887, 946], "kinetic_energy_percent": {"O": 73, "Be": 16, "B": 11}}, {"branches": 2, "range_cm-1": [1015, 1029], "kinetic_energy_percent": {"O": 94}}, {"branches": 4, "range_cm-1": [1187, 1334], "kinetic_energy_percent": {"B": 66, "O": 32}}, {"branches": 4, "range_cm-1": [1358, 1517], "kinetic_energy_percent": {"B": 72, "O": 27}}], "zero_point_energy_meV_per_atom": 103.0, "vibrational_free_energy_meV_per_atom": {"50 K": 103, "100 K": 102, "200 K": 95, "298 K": 82, "600 K": 14, "1000 K": -126}, "vibrational_entropy_J_per_K_mol_atoms": {"50 K": 0.8, "100 K": 3.6, "200 K": 9.7, "298 K": 15.0, "600 K": 27.7, "1000 K": 39.0}, "isochoric_heat_capacity_J_per_K_mol_atoms": {"50 K": 2.1, "100 K": 6.2, "200 K": 11.6, "298 K": 15.2, "600 K": 20.8, "1000 K": 23.2}, "isochoric_specific_heat_at_298_K_J_per_g_K": 0.97, "mean_on_site_force_constant_N_per_m": {"Na": 57, "Be": 265, "B": 661, "O": 380}, "rms_displacement_along_one_axis_at_298_K_Å": {"Na": 0.116, "Be": 0.092, "B": 0.088, "O": 0.103}, "rms_displacement_along_one_axis_at_0_K_Å": {"Na": 0.065, "Be": 0.06, "B": 0.054, "O": 0.06}, "rms_displacement_by_axis_at_298_K_Å": {"Na": {"a": 0.111, "b": 0.117, "c": 0.113}, "Be": {"a": 0.085, "b": 0.079, "c": 0.104}, "B": {"a": 0.08, "b": 0.078, "c": 0.099}, "O": {"a": 0.095, "b": 0.084, "c": 0.117}}}, "structure": {"cell": {"a": 5.782, "b": 8.143, "c": 8.868, "beta": 100.28}, "sites": [["Na", "8f", 0.0148, 0.1948, 0.0749], ["Be", "4e", 0, 0.7904, 0.25], ["B", "8f", 0.1652, 0.4928, 0.6768], ["O", "4e", 0, 0.4267, 0.25], ["O", "8f", 0.1559, 0.3277, 0.6588], ["O", "8f", 0.1697, 0.0888, 0.8722]], "relaxed_in": "r²SCAN", "starting_structure": "a measured one from the Crystallography Open Database"}, "ground_state": {"method": "r²SCAN", "program": "dft", "energy_above_hull_meV_per_atom": 0, "magnetic_order": "none"}, "notes_on_the_results": {"notes": ["The zone's boundary is listed only where a wave doubles the cell. The softest mode there has 55% of its kinetic energy on O, 25% on Na and 14% on B, and moves the atoms mostly along b."]}, "run_times": {"this_property": ["r²SCAN single point, 33 runs (20 atoms, 64 k-points): 17 to 23 s each on 4 vCPUs (AMD EPYC), summing to 11 min.", "r²SCAN single point, 106 runs (40 atoms, 32 k-points): 8 to 19 s each on 16 vCPUs, summing to 23 min.", "r²SCAN DFPT permittivity and Born charges with their ground state (20 atoms, 42 k-points, further k-points of its own for the field's response): 11 s on 16 vCPUs (AMD EPYC).", "phonopy, phonon spectrum and thermal properties from given force constants (20 atoms): 17 s on 4 vCPUs (Intel Xeon).", "phonopy, phonon density of states from given force constants (20 atoms): 6 s on 4 vCPUs (Intel Xeon).", "phonopy, phonon dispersion from given force constants (20 atoms): 2 s on 4 vCPUs (Intel Xeon).", "Together these used 7.0 vCPU-hours."]}}